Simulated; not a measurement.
{"formula": "Ca2NiNb2O8", "space_group": "C2/c", "property": "relaxed structure and formation energy", "method": {"name": "r²SCAN+U (U = 2.4 eV on Ni)", "program": "dft", "known_error": "On oxides and halides with a U in our tests, it missed measured formation enthalpies by 0.03 eV per atom and volumes by 1% on average. Its competing phases and elements may have used any of our builds. Put on one zero, their energies agreed within 0.13 meV per atom in nine of ten, but about one magnetic run in fifty ended in another state."}, "notes": ["A learned potential took the relaxation's first steps, and DFT finished it. No distortion of lower symmetry was looked for, except any that an order of spins or orbitals brings, so the crystal may be unstable against one.", "The hull is built from a list of measured and predicted phases of these elements, in the same method. Most of those were relaxed by a learned potential and then loosely by DFT, which in a few left the potential's cell as it was.", "The energies of the metals with a U, and of O₂, F₂ and Cl₂, each have a shift that is fitted to measured formation enthalpies.", "A label such as O1 counts that element's sites, in the structure's order.", "The formation energy is relative to fcc Ca, Ni's fitted energy, bcc Nb and O₂'s fitted energy.", "In our tests on oxides of divalent Mn or Ni, the gap in r²SCAN with a U was mostly too narrow, by up to 1.8 eV.", "r²SCAN+U can choose the wrong magnetic order, or give one to a crystal that really has none."], "caution": "Some of these results are doubtful; see the notes after them.", "values": {"formation_energy_eV_per_atom": -2.863, "energy_above_hull_meV_per_atom": 114, "band_gap_eV": 3.4, "gap_is_direct": false, "least_direct_gap_eV": 3.71, "density_g_per_cm3": 4.8, "volume_Å3_per_atom": 12.05, "magnetic_order": "ferromagnetic", "kind_of_order_is_decided_in_this_method": false, "net_moment_μB_per_formula_unit": 2.0, "dimensions_of_bonding": 3, "is_polar": false, "nearest_neighbours_Å": {"Nb–O": 1.85, "Ni–O": 2.08, "Ca–O": 2.21}, "neighbours": {"Ca": "8 O (6 at 2.21 to 2.59 and 2 at 2.91 to 2.97 Å) [2 more O at 3.33 to 3.42 Å]", "Ni": "6 O (2 at 2.08, 2 at 2.11 and 2 at 2.20 Å) [NiO₆ octahedron, angles 78 to 98°]", "Nb": "6 O at 1.85 to 2.34 Å [NbO₆ octahedron, uneven bonds, angles 68 to 109°]", "O1": "1 Nb at 1.85 Å and 2 Ni at 2.08 and 2.20 Å", "O2": "2 Nb at 2.00 and 2.12 Å, 1 Ni at 2.11 Å and 1 Ca at 2.91 Å", "O3": "2 Nb at 2.01 and 2.34 Å and 3 Ca (1 at 2.22, 1 at 2.56 and 1 at 2.59 Å)", "O4": "1 Nb at 1.89 Å and 3 Ca (1 at 2.21, 1 at 2.22 and 1 at 2.35 Å)"}, "shortest_distances_of_other_pairs_Å": {"Ni–Ni": 3.19, "Ca–Ca": 3.2, "Ca–Nb": 3.3, "Nb–Nb": 3.34, "Ni–Nb": 3.58, "Ca–Ni": 3.89}, "lowest_mixture_of_other_formulas": [{"formula": "Ca2Nb2O7", "space_group": "P2_1", "share_of_atoms": 0.846, "formation_energy_eV_per_atom": -3.294, "structure_is_from": "the Materials Project"}, {"formula": "NiO", "space_group": "Fm-3m", "share_of_atoms": 0.154, "formation_energy_eV_per_atom": -1.234, "structure_is_from": "the Materials Project"}], "energy_above_that_mixture_meV_per_atom": 114}, "structure": {"cell": {"a": 18.664, "b": 6.181, "c": 5.432, "beta": 91.01}, "sites": [["Ca", "8f", 0.2073, 0.193, 0.2443], ["Ni", "4e", 0, 0.1348, 0.25], ["Nb", "8f", 0.1091, 0.3421, 0.7622], ["O", "8f", 0.0556, 0.1409, 0.5847], ["O", "8f", 0.0684, 0.3695, 0.0996], ["O", "8f", 0.1818, 0.4451, 0.5199], ["O", "8f", 0.1826, 0.1439, 0.8466]], "relaxed_in": "r²SCAN+U (U = 2.4 eV on Ni)", "before_relaxation": {"source": "a calculated one from the Materials Project", "space_group": "C2/c", "cell": {"a": 18.888, "b": 6.303, "c": 5.485, "beta": 91.24}, "sites": [["Ca", "8f", 0.207, 0.1842, 0.2425], ["Ni", "4e", 0, 0.1408, 0.25], ["Nb", "8f", 0.1096, 0.3449, 0.7549], ["O", "8f", 0.0558, 0.1421, 0.5808], ["O", "8f", 0.0686, 0.3709, 0.0939], ["O", "8f", 0.1812, 0.4416, 0.5068], ["O", "8f", 0.1844, 0.1483, 0.8433]]}}, "notes_on_the_results": {"notes": ["Through its 8 O, Ca shares faces with 3 Ca and 3 Nb, edges with 3 Ca, and corners with 2 Ca, 1 Ni and 4 Nb. Through its 6 O, Ni shares edges with 2 Ni, and corners with 2 Ca and 8 Nb. Through its 6 O, Nb shares faces with 3 Ca, edges with 2 Nb, and corners with 4 Ca and 4 Ni.", "No other structure of this formula was found to lie lower.", "The magnetic order is undecided, since the lowest states are too close to rank with confidence.", "The gap depends on the order: in r²SCAN+U and on the same k-points, another state, with opposed spins and no net moment, has a gap that is 0.10 eV wider.", "Occupations of the d shells' natural orbitals, out of 1 for each spin, with U = 2.4 eV on Ni: Ni, majority 1.00 × 3, 0.99 × 2 and minority 1.00 × 2, 0.99, 0.13, 0.12.", "The band gap runs from the top of the valence bands at a point near k = (0.45, 0, −0.34) in the majority spin to the bottom of the conduction bands at Γ in the other. The least direct gap within one spin lies at the zone-boundary point k = (1, 0, 0). Here k is in the reciprocal axes of the conventional cell."]}, "run_times": {"relaxation_and_ground_state": ["The learned potential PET-OMat, first guess at the structure, which DFT may not use (26 atoms): 9 s on 4 vCPUs (Intel Xeon).", "r²SCAN+U single point, 14 runs (spin-polarised): from 9 s (26 atoms, 36 k-points, light settings) to 43 s (52 atoms, 60 k-points) on 16 vCPUs, summing to 4.8 min.", "r²SCAN+U single point (26 atoms, 36 k-points, light settings): 12 s on 4 vCPUs (AMD EPYC).", "r²SCAN+U relaxation (26 atoms, 36 k-points, spin-polarised, 8 steps): 25 s on 16 vCPUs (AMD EPYC).", "r²SCAN+U single point with band energies, 3 runs (26 atoms, 120 k-points, spin-polarised): from 30 s (bands at 22 k-points) to 43 s (bands at 76 k-points) on 16 vCPUs (AMD EPYC), summing to 1.8 min.", "Together these used 1.9 vCPU-hours."]}}